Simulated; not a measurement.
{"formula": "YAl2", "space_group": "Fd-3m", "property": "an error bar on a formation energy", "method": {"name": "BEEF-vdW's ensemble, starting from the crystal as relaxed in r²SCAN", "program": "VASP 6.6.1", "settings": {"compare": "elements"}, "run_in": "BEEF-vdW", "as_run": ["Energies in BEEF-vdW, by VASP. Each spread is one standard deviation over its ensemble of functionals, with the structures and densities held.", "The crystal was relaxed again in BEEF-vdW, and its volume grew by 0.3%."], "by_quantity": ["formation energy: BEEF-vdW, with its ensemble's spread"], "in_general": "The crystal, its elements and competing phases are relaxed in BEEF-vdW, which has an ensemble of variants (Wellendorff et al., 2012). All variants are GGAs with the same dispersion, so their spread misses shared errors. Of our 124 nonmagnetic compounds, 65% had a measured enthalpy within one spread. BEEF-vdW's formation enthalpies averaged 0.18 eV per atom too shallow for insulators, 0.12 for carbides, nitrides and borides, and about right for intermetallics. VASP gives the energies, their parts, forces and stresses, and ASE makes the ensemble's members from the parts. Our own scripts step the structures to their minima, take differences between phases, and work out the members' spread and shares."}, "notes": ["Energies in BEEF-vdW, by VASP. Each spread is one standard deviation over its ensemble of functionals, with the structures and densities held.", "It wasn't set against any competing phase."], "structure": {"origin_choice": 2, "cell": {"a": 7.855}, "sites": [["Y", "8a", 0.125, 0.125, 0.125], ["Al", "16d", 0.5, 0.5, 0.5]], "relaxed_in": "r²SCAN", "starting_structure": "a calculated one from the Materials Project"}, "values": {"formation_energy_in_BEEF-vdW_in_eV_per_atom": -0.547, "spread_of_the_formation_energy_over_BEEF-vdW's_ensemble_in_eV_per_atom": 0.034}, "notes_on_the_results": {"notes": ["The crystal was relaxed again in BEEF-vdW, and its volume grew by 0.3%.", "Formation energy: −0.547 eV per atom, with a spread of 0.034, from hcp Y (space group P6_3/mmc) and fcc Al (space group Fm-3m)."], "on_the_method": {"uncertainty_of_the_calculation": {"formation energy": "0.03 eV per atom"}}}, "run_times": {"this_calculation": ["VASP, BEEF-vdW single point, 2 runs (6 atoms): 17 s (4×4×4 k-mesh, light settings) and 27 s (7×7×7 k-mesh) on 16 vCPUs (AMD EPYC).", "The learned potential PET-OMat, finite-difference Hessian to precondition DFT's relaxation (6 atoms): 13 s on 4 vCPUs (AMD EPYC).", "VASP, BEEF-vdW relaxation (6 atoms, 6×6×6 k-mesh, 3 steps): 41 s on 16 vCPUs (Intel Xeon).", "VASP, BEEF-vdW single point with its error ensemble, 3 runs: from 16 s (1 atom, 19×19×19 k-mesh) to 35 s (2 atoms, 2,250 k-points) on 16 vCPUs, summing to 72 s.", "Together these used 43 vCPU-minutes."]}}